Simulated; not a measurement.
{"formula": "C12H12O3SeW", "space_group": "P-1", "property": "relaxed structure and formation energy", "method": {"name": "r²SCAN+rVV10", "program": "dft", "known_error": "On molecular and organic crystals with hydrogen in our tests, none with a Hubbard U, it put 14 formation energies 0.1 eV per atom below their measured enthalpies, and made volumes 5% too small, on average. Its competing phases and elements may have used any of our builds. Put on one zero, their energies agreed within 0.13 meV per atom in nine of ten, but about one magnetic run in fifty ended in another state."}, "notes": ["The values with spin–orbit coupling rest on a further run, with no atom moved. All the others leave it out.", "The hull is built from a list of measured and predicted phases of these elements, in the same method. Most of those were relaxed by a learned potential and then loosely by DFT, which in a few left the potential's cell as it was.", "In our tests the cohesive energies of 22 transition metals missed by 0.4 eV per atom on average, and a compound carries its elements' errors in proportion.", "The formation energy leaves out zero-point energy, which matters with so much hydrogen.", "The cohesive energy is relative to free atoms, and not to free molecules.", "An organic compound can lie far above the hull and still keep, since its bonds change only over high barriers.", "The groups are judged by their atoms' distances, and leave out bonds to metals.", "A label such as H1 counts that element's sites, in the structure's order.", "Our list of phases has no other structure of this formula, so none was compared.", "In a crystal of molecules, the gap in r²SCAN+rVV10 was typically 35 to 45% narrower than by G₀W₀ in our tests."], "values": {"formation_energy_eV_per_atom": -0.184, "energy_above_hull_meV_per_atom": 274, "cohesive_energy_eV_per_atom": 5.02, "band_gap_eV": 2.21, "gap_is_direct": false, "least_direct_gap_eV": 2.24, "density_g_per_cm3": 2.51, "volume_Å3_per_atom": 10.65, "magnetic_order": "none", "formation_energy_with_spin_orbit_eV_per_atom": -0.181, "band_gap_with_spin_orbit_eV": 2.21, "least_direct_gap_with_spin_orbit_eV": 2.23, "covalent_groups_of_non_metals_per_formula_unit": {"C5H5": 1, "C4H7Se": 1, "CO": 3}, "dimensions_of_bonding": 0, "is_polar": false, "nearest_neighbours_Å": {"H–C": 1.08, "C–O": 1.15, "C–C": 1.34, "W–C": 1.97, "C–Se": 2.0}, "neighbours": {"W": "8 C (3 at 1.97 to 1.98 and 5 at 2.32 to 2.40 Å) and 1 Se at 2.65 Å", "H1, H2, H3, H4, H5, H6, H7, H8, H9, H10, H11 and H12": "1 C at 1.08 to 1.10 Å", "C1, C2, C3, C4 and C6": "1 H at 1.08 Å, 2 C at 1.42 to 1.43 Å (C–C–C 108 to 109°) and 1 W at 2.32 to 2.40 Å", "C5, C8 and C9": "1 O at 1.15 to 1.16 Å and 1 W at 1.97 to 1.98 Å (O–C–W 177 to 178°)", "C7": "2 H at 1.09 Å (109° apart), 1 C at 1.49 Å and 1 Se at 2.00 Å (C–C–Se 113°)", "C10": "2 H at 1.08 and 1.09 Å (117° apart) and 1 C at 1.34 Å", "C11": "3 C (1 at 1.34, 1 at 1.49 and 1 at 1.50 Å)", "C12": "3 H (1 at 1.09 and 2 at 1.10 Å) and 1 C at 1.50 Å", "O1, O2 and O3": "1 C at 1.15 to 1.16 Å", "Se": "1 C at 2.00 Å and 1 W at 2.65 Å (C–Se–W 109°)"}, "lowest_mixture_of_other_formulas": [{"formula": "CH4", "space_group": "I-43m", "share_of_atoms": 0.378, "formation_energy_eV_per_atom": -0.258, "structure_is_from": "the Materials Project"}, {"formula": "C", "share_of_atoms": 0.338}, {"formula": "H2O", "space_group": "R-3", "share_of_atoms": 0.167, "formation_energy_eV_per_atom": -1.067, "structure_is_from": "the Materials Project"}, {"formula": "W17O47", "space_group": "P2/m", "share_of_atoms": 0.065, "formation_energy_eV_per_atom": -2.324, "structure_is_from": "the Materials Project"}, {"formula": "WSe2", "space_group": "P6_3/mmc", "share_of_atoms": 0.052, "formation_energy_eV_per_atom": -0.614, "structure_is_from": "the Materials Project"}], "energy_above_that_mixture_meV_per_atom": 274}, "structure": {"cell": {"a": 7.589, "b": 7.6, "c": 12.071, "alpha": 96.86, "beta": 105.52, "gamma": 108.98}, "sites": [["W", "2i", 0.1205, 0.1297, 0.2712], ["H", "2i", -0.0056, 0.6613, 0.9238], ["H", "2i", 0.0969, 0.4201, 0.454], ["H", "2i", 0.1586, 0.3939, 0.7094], ["H", "2i", 0.2444, 0.879, 0.6597], ["H", "2i", 0.2521, 0.5531, 0.291], ["H", "2i", 0.2957, 0.9298, 0.8919], ["H", "2i", 0.2746, 0.2185, 0.5903], ["H", "2i", 0.3133, 0.5173, 0.8553], ["H", "2i", 0.3231, 0.7202, 0.134], ["H", "2i", 0.3548, 0.5134, 0.0717], ["H", "2i", 0.512, 0.2628, 0.9484], ["H", "2i", 0.503, 0.1744, 0.6538], ["C", "2i", 0.0139, 0.6797, 0.8399], ["C", "2i", 0.034, 0.3623, 0.36], ["C", "2i", 0.1163, 0.4333, 0.2734], ["C", "2i", 0.1461, 0.795, 0.7], ["C", "2i", 0.1308, 0.9497, 0.3762], ["C", "2i", 0.1745, 0.8198, 0.823], ["C", "2i", 0.2499, 0.38, 0.7917], ["C", "2i", 0.2824, 0.0998, 0.1721], ["C", "2i", 0.3931, 0.2558, 0.382], ["C", "2i", 0.3941, 0.2305, 0.6678], ["C", "2i", 0.4044, 0.3095, 0.7755], ["C", "2i", 0.4309, 0.6656, 0.1153], ["O", "2i", 0.1347, 0.8475, 0.4397], ["O", "2i", 0.3779, 0.0906, 0.113], ["O", "2i", 0.4461, 0.6731, 0.5553], ["Se", "2i", 0.0744, 0.2174, 0.8675]], "relaxed_in": "r²SCAN+rVV10", "before_relaxation": {"source": "a measured one from the Crystallography Open Database", "space_group": "P-1", "cell": {"a": 7.592, "b": 7.7, "c": 12.296, "alpha": 98.31, "beta": 104.24, "gamma": 108.49}, "sites": [["W", "2i", 0.1227, 0.1251, 0.2681], ["H", "2i", 0.0148, 0.6909, 0.9126], ["H", "2i", 0.104, 0.4223, 0.4379], ["H", "2i", 0.163, 0.3681, 0.7134], ["H", "2i", 0.2077, 0.8691, 0.6486], ["H", "2i", 0.2242, 0.5204, 0.2771], ["H", "2i", 0.2818, 0.9323, 0.8676], ["H", "2i", 0.2907, 0.2197, 0.6024], ["H", "2i", 0.3023, 0.5012, 0.8368], ["H", "2i", 0.3503, 0.7184, 0.1373], ["H", "2i", 0.3798, 0.5357, 0.0768], ["H", "2i", 0.4963, 0.2596, 0.9336], ["H", "2i", 0.4984, 0.1938, 0.6586], ["C", "2i", 0.0242, 0.7001, 0.8378], ["C", "2i", 0.0423, 0.3625, 0.358], ["C", "2i", 0.1077, 0.4179, 0.2682], ["C", "2i", 0.1323, 0.7986, 0.6898], ["C", "2i", 0.1449, 0.9529, 0.3716], ["C", "2i", 0.1722, 0.8338, 0.8123], ["C", "2i", 0.2434, 0.369, 0.7904], ["C", "2i", 0.2751, 0.0955, 0.1653], ["C", "2i", 0.3912, 0.2517, 0.3732], ["C", "2i", 0.3954, 0.2333, 0.6681], ["C", "2i", 0.3979, 0.3091, 0.7754], ["C", "2i", 0.4455, 0.6695, 0.117], ["O", "2i", 0.1553, 0.8543, 0.4334], ["O", "2i", 0.3697, 0.0835, 0.1029], ["O", "2i", 0.4485, 0.6756, 0.5659], ["Se", "2i", 0.0673, 0.2175, 0.8658]]}}, "measured": ["Measured at 173 K: a = 7.592 Å, b = 7.700 Å, c = 12.296 Å, α = 98.31°, β = 104.24° and γ = 108.49° (Inorganic Chemistry, 1997; COD 4323419). The relaxed volume is 3.6% smaller. In the measured cell, the relaxed fractional coordinates put every atom but H within 0.19 Å of its measured place, and every H within 0.31 Å. A measured place of H is often rough, above all where it was found with X-rays, which hardly see H and put it too near the atom that it is bonded to."], "notes_on_the_results": {"notes": ["DFT reaches this structure both by itself and after a learned potential has taken the relaxation's first steps. No distortion of lower symmetry was looked for, except any that an order of spins or orbitals brings, so the crystal may be unstable against one.", "The strongest bonds, judged by their lengths, form separate WH₁₂C₁₂O₃Se groups, and the shortest contact between those is H–H at 2.17 Å. Between atoms other than H it is C–O at 3.09 Å.", "The formation energy is relative to bcc W, H₂ molecules, graphite, O₂ molecules and trigonal Se.", "No moments survive from a start with parallel spins.", "The band gap is indirect, from Γ to a point near k = (−0.46, 0.06, 0.06). The least direct gap lies at a point near k = (0.45, −0.11, 0.05). Here k is in the reciprocal axes of the conventional cell."]}, "run_times": {"relaxation_and_ground_state": ["The learned potential PET-MAD, first guess at the structure, which DFT may not use (58 atoms): 51 s on 4 vCPUs (AMD EPYC).", "r²SCAN+rVV10 single point, 3 runs (58 atoms, 18 k-points): from 20 s to 29 s (spin-polarised) on 16 vCPUs (Intel Xeon), summing to 76 s.", "r²SCAN+rVV10 relaxation, 3 runs (58 atoms): from 61 s (75 k-points, 2 steps) to 1.7 min (18 k-points, 16 steps) on 16 vCPUs (Intel Xeon), summing to 4.1 min.", "r²SCAN+rVV10 single point with band energies, 3 runs (58 atoms, 18 k-points): from 21 s (bands at 15 k-points) to 53 s (bands at 68 k-points) on 16 vCPUs (Intel Xeon), summing to 2.1 min.", "r²SCAN+rVV10+SOC single point with band energies (58 atoms, 18 k-points, bands at 13 k-points): 46 s on 16 vCPUs (Intel Xeon).", "Together these used 2.2 vCPU-hours."]}}